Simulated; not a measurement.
{"formula": "TeF4", "space_group": "P2_12_12_1", "property": "relaxed structure and formation energy", "method": {"name": "r²SCAN+rVV10", "program": "our DFT code", "known_error": "On crystals of molecules or chains in our tests, it missed measured formation enthalpies by 0.07 eV per atom and volumes by 3% on average; but in 131 F-rich crystals, r²SCAN+rVV10, mostly without a U, made every volume smaller than the measured one, by 6% on average. Its competing phases and elements may have used one too. Put on one zero, their energies agreed within 0.13 meV per atom in nine of ten, but about one magnetic run in fifty ended in another state."}, "notes": ["The values with spin–orbit coupling rest on a further run, with no atom moved. All the others leave it out. In our tests on six compounds, our DFT code and VASP differed by 0.01 eV per atom on average in the coupling's effect on the formation energy.", "The hull is built from a list of measured and predicted phases of these elements, in the same method. Most of those were relaxed by a learned potential and then loosely by DFT, which in a few left the potential's cell as it was.", "A label such as F1 counts that element's sites, in the structure's order.", "The formation energy is relative to trigonal Te and F₂ molecules.", "The gap of a halide in r²SCAN+rVV10 is typically 25 to 35% too narrow, by our tests.", "With spin–orbit coupling a gap in r²SCAN+rVV10 is usually too narrow, so it needn't be nearer the real one than the gap without."], "caution": "Some of these results are doubtful; see the notes after them.", "values": {"formation_energy_eV_per_atom": -2.271, "energy_above_hull_meV_per_atom": 0, "cohesive_energy_eV_per_atom": 3.48, "band_gap_eV": 4.96, "gap_is_direct": true, "least_direct_gap_eV": 4.96, "density_g_per_cm3": 4.78, "volume_Å3_per_atom": 14.15, "magnetic_order": "none", "formation_energy_with_spin_orbit_eV_per_atom": -2.257, "band_gap_with_spin_orbit_eV": 4.8, "least_direct_gap_with_spin_orbit_eV": 4.8, "dimensions_of_bonding": 1, "is_polar": false, "nearest_neighbours_Å": {"Te–F": 1.87}, "neighbours": {"Te": "5 F at 1.87 to 2.30 Å", "F1": "2 Te at 2.09 and 2.30 Å (142° apart)", "F2": "1 Te at 1.92 Å", "F3": "1 Te at 1.87 Å", "F4": "1 Te at 1.89 Å"}, "lowest_mixture_of_other_formulas": [{"formula": "TeF6", "space_group": "Pnma", "share_of_atoms": 0.933, "formation_energy_eV_per_atom": -2.224, "structure_is_from": "the Materials Project"}, {"formula": "Te", "share_of_atoms": 0.067}], "energy_above_that_mixture_meV_per_atom": -196}, "measured": ["Measured at an unlisted temperature: a = 5.360 Å, b = 6.220 Å and c = 9.640 Å (Journal of the Chemical Society A: Inorganic, Physical, Theoretical, page 2977, 1968; COD 1533107). The relaxed volume is 11.9% smaller. In the measured cell, the relaxed fractional coordinates put the farthest atom 0.41 Å from its measured place.", "The measured melting point is 402 K (quoted by Seko et al., arXiv:1310.1546, 2013).", "Measured: density 4.22 g/cm³ (orthorhombic, single crystal, pycnometry).", "Measured: formation enthalpy -1032.2 kJ/mol (298 K).", "Measured: formation enthalpy -2.1396 eV/atom (298 K).", "Measured: volume 16.07 Å³/atom (diffraction)."], "structure": {"cell": {"a": 4.894, "b": 6.444, "c": 8.974}, "sites": [["Te", "4a", 0.1484, -0.0064, 0.3707], ["F", "4a", 0.1214, 0.678, 0.252], ["F", "4a", 0.0099, 0.1161, 0.9391], ["F", "4a", 0.1641, 0.974, 0.6913], ["F", "4a", 0.2113, 0.745, 0.926]], "relaxed_in": "r²SCAN+rVV10", "before_relaxation": {"source": "a measured one from the Crystallography Open Database", "space_group": "P2_12_12_1", "cell": {"a": 5.36, "b": 6.22, "c": 9.64}, "sites": [["Te", "4a", 0.1527, 0.0047, 0.376], ["F", "4a", 0.0562, 0.7111, 0.248], ["F", "4a", 0.0681, 0.1449, 0.9549], ["F", "4a", 0.1562, 0.9671, 0.7238], ["F", "4a", 0.1969, 0.7468, 0.9475]]}}, "notes_on_the_results": {"notes": ["DFT reaches this structure both by itself and after a learned potential has taken the relaxation's first steps. No distortion of lower symmetry was looked for, except any that an order of spins or orbitals brings, so the crystal may be unstable against one.", "Its volume ends 12% smaller and its cell's a ends 9% shorter than in the measured structure from which it began. The calculation leaves out thermal and zero-point expansion.", "Through its 5 F, Te shares corners with 2 Te (Te–F–Te 142°).", "The strongest bonds, judged by their lengths, form chains, and the shortest contact between those is F–F at 2.72 Å.", "Another structure of this formula, in space group P2_12_12_1 too but with its atoms arranged differently, lies 24 meV per atom above the crystal.", "No moments survive from a start with parallel spins.", "The band gap is direct, at a point near k = (0.47, 0, 0). Here k is in the reciprocal axes of the conventional cell."]}, "run_times": {"relaxation_and_ground_state": ["Our DFT code, r²SCAN+rVV10 single point, 3 runs (20 atoms): from 11 s (24 k-points) to 31 s (36 k-points, spin-polarised) on 4 vCPUs, summing to 73 s.", "Our DFT code, r²SCAN+rVV10 relaxation, 4 runs (20 atoms): from 7 s (36 k-points, 2 steps) to 19 s (36 k-points, 11 steps) on 16 vCPUs (AMD EPYC), summing to 50 s.", "Our DFT code, r²SCAN+rVV10 relaxation (20 atoms, 16 k-points, 8 steps): 38 s on 4 vCPUs (Intel Xeon).", "Our DFT code, r²SCAN+rVV10 single point with band energies, 3 runs (20 atoms, 36 k-points): from 8 s (bands at 20 k-points) to 13 s (bands at 72 k-points) on 16 vCPUs (AMD EPYC), summing to 30 s.", "Our DFT code, r²SCAN+rVV10+SOC single point with band energies, 2 runs (20 atoms, 24 k-points): 21 s (with a search for the band edges over many further k-points) and 22 s (bands at 14 k-points) on 16 vCPUs (AMD EPYC).", "Together these used 40 vCPU-minutes."]}}